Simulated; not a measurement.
{"material": "amorphous SiO₂/largely crystalline HfO₂ with an oxide layer of 50% Gd and 50% Yb", "family": "dipole layers between amorphous silica and largely crystalline hafnia", "design": {"dopant": "Gd", "codopant": "Yb", "share": 50}, "added_cations_1e14_per_cm2": {"Gd": 3.63, "Yb": 3.63}, "method": "Learned potentials made this structure. NEP89 quenched the two films, and PET-MAD relaxed them, and then, with every mass set to 25 u, melted the middle of the stack at 5000 K, held it at 3200 K for 4.5 ps, cooled it to 1400 K in 9 ps and then to 100 K, and relaxed it. r²SCAN in VASP at 420 eV (PAW, Γ point, dipole correction) then relaxed it for up to 12 steps, towards 0.12 eV/Å. Atoms tagged 0 stayed where the potentials put them, and those tagged 2 moved as one body. A threshold shift is the vacuum step of a blank, which is the same stack with a layer of HfO₂, less this stack's. The learned potential is poor for open 4f shells, so it melted Y in place of Gd, and only the DFT relaxation tells the two apart. There Gd is trivalent, with its 4f electrons held in the core, so their levels are left out of the gap. The learned potential is poor for open 4f shells, so it melted Lu in place of Yb, and only the DFT relaxation tells the two apart. There Yb is trivalent, with its 4f electrons held in the core, so their levels are left out of the gap. Our DFT code has no PAW file of Eu, Gd or Yb with 4f in the core, so VASP calculated these cells. The undoped ones are our DFT code's.", "check_against_measurements": "This method missed its check: for six elements, differences between mean shifts were 0.32 V off, where 0.25 was allowed and predicting no change gives 0.44. That supports a large change's direction, and not its size. The other quantities are unchecked. Measured with Gd alone, in other stacks: about −0.35 V from a cap of unknown dose, though +0.11 V without the gate's silicon overlayer (Caraveo-Frescas et al., Applied Physics Letters, 2012). No measured shift was compared for Yb.", "limits": "There is no silicon channel, gate metal or fixed charge, and the layer was put at the interface by hand. The potentials have no explicit long-range electrostatics. PET-MAD's energies favour large dipoles more than r²SCAN's do, so it probably exaggerates differences between layers. The slab's free faces can set its gap. The melt's height is fixed by an assumed volume for each oxide, which the added thickness mostly repeats.", "note": "This is one small glass. Its step scatters from glass to glass by 0.6 to 1.2 V, depending on the layer, so only the mean of many is a prediction. A state's shares are of its weight inside VASP's PAW spheres, and another division would give other shares.", "zero_of_the_shifts": "The blank only adds HfO₂ to HfO₂, which should shift nothing, yet its vacuum step lies 0.26 ± 0.05 V from that of the stack with no layer, for an unknown cause. So the zero of these shifts is unsure by about that much, and those from the blank were mostly more negative than the measured ones.", "threshold_shift_of_all_cells_V": {"mean": -0.424, "standard_error": 0.083, "cells": 128, "mean_from_the_stack_with_no_layer": -0.159}, "r2SCAN": {"vacuum_step_hafnia_less_silica_eV": -0.624, "slab_gap_eV": 3.683, "highest_filled_state_shares": {"O": 0.91, "Si": 0.0, "Hf": 0.06, "Yb": 0.01, "Gd": 0.01}, "lowest_empty_state_shares": {"O": 0.16, "Si": 0.0, "Hf": 0.83, "Yb": 0.0, "Gd": 0.0}, "threshold_shift_V": -1.205, "largest_force_left_eV_per_angstrom": 0.335, "dopants": {"Gd": {"effective_coordination_number": 5.42, "oxygen_bond_angstrom": 2.313, "share_of_its_oxygens_on_Si": 0.55, "share_of_its_oxygens_on_Hf": 0.5}, "Yb": {"effective_coordination_number": 5.35, "oxygen_bond_angstrom": 2.21, "share_of_its_oxygens_on_Si": 0.33, "share_of_its_oxygens_on_Hf": 0.67}}, "Si_O_Si_bridges": 41, "oxygens_on_one_Si": 14, "O_O_bonds": 0}, "structure_from_the_learned_potentials": {"cell_angstrom": [10.5, 10.5, 29.0], "elements": "O O Si O O Si O O O O Si Si O Si O O Si Si Si O Si O O O Si Si O O O O Si Si O O O O Si O O O O O Si O Si Si O Si O O O O Si O O O O O O O O Si O Si Si Si O O Si O O O O O Hf O O O O O O Hf Hf Hf Hf O Hf Hf O O O O O O O Hf O Hf O O O O O O Hf O Hf Hf O O Hf O Hf O O O O O Hf Hf Hf O O Hf O O O Hf O O O Hf Hf O O Hf O O O O Hf Hf O O Yb O O O Gd O O Yb O O Yb Gd Gd O O O O Gd Yb O", "tags": "10011100110111100111001010010100011010000001010000110001011001111111010121122121211112211111222221211221122211222122111111112222111221221211222211111111111111111111", "positions_angstrom": [[4.926, 8.853, 14.88], [4.109, 6.675, 7.296], [1.584, 4.051, 7.82], [9.13, 1.181, 13.096], [7.109, 4.902, 10.988], [8.708, 4.472, 10.843], [2.352, 7.379, 5.543], [8.678, 5.124, 7.437], [2.076, 3.297, 11.886], [8.795, 3.578, 9.514], [1.629, 8.667, 6.264], [5.323, 8.353, 13.34], [6.329, 7.144, 13.718], [1.997, 8.541, 9.438], [5.941, 4.106, 15.913], [1.655, 8.47, 7.89], [7.398, 9.168, 8.353], [0.545, 6.75, 11.364], [6.386, 10.344, 10.96], [0.055, 7.428, 12.733], [3.836, 0.393, 6.122], [2.869, 3.189, 7.352], [2.092, 6.207, 11.641], [0.127, 3.354, 7.656], [3.516, 6.992, 11.38], [7.943, 5.652, 6.073], [7.91, 9.407, 5.253], [3.289, 7.696, 9.94], [6.96, 10.434, 7.433], [0.701, 7.946, 10.249], [5.672, 6.67, 7.716], [6.789, 10.482, 5.812], [5.194, 10.15, 5.572], [2.438, 10.06, 9.697], [5.027, 0.126, 10.123], [5.534, 3.272, 6.478], [8.54, 0.633, 16.149], [0.074, 8.82, 5.776], [6.182, 8.06, 8.412], [6.534, 6.389, 6.385], [7.602, 4.289, 5.2], [2.514, 9.981, 5.87], [3.943, 3.288, 6.122], [3.07, 1.923, 9.872], [9.007, 8.393, 5.979], [2.382, 0.564, 14.583], [3.984, 0.674, 7.727], [2.973, 6.073, 6.29], [8.116, 2.613, 7.103], [3.692, 1.853, 5.368], [8.99, 3.362, 11.995], [1.927, 4.248, 9.42], [9.042, 3.619, 7.951], [3.614, 4.779, 5.468], [7.008, 1.477, 5.167], [3.873, 7.946, 12.651], [8.846, 6.849, 5.426], [9.876, 5.624, 10.951], [4.47, 3.906, 10.447], [8.65, 8.45, 7.577], [5.913, 5.393, 8.684], [3.668, 0.564, 9.33], [7.106, 1.223, 11.435], [7.931, 2.119, 12.535], [2.858, 3.389, 10.49], [5.601, 5.052, 10.267], [8.405, 2.215, 15.867], [4.93, 6.213, 11.193], [7.038, 2.917, 5.937], [7.485, 9.642, 9.918], [1.665, 5.462, 7.042], [2.407, 9.866, 15.738], [0.456, 6.013, 23.826], [1.612, 2.783, 19.554], [10.489, 4.141, 19.36], [8.096, 7.754, 21.817], [5.376, 0.759, 22.012], [3.198, 7.791, 18.002], [8.14, 2.502, 23.772], [4.506, 9.514, 20.172], [0.45, 2.513, 23.831], [3.185, 7.875, 16.002], [2.156, 7.514, 19.721], [9.037, 3.986, 16.295], [4.836, 5.19, 17.008], [0.449, 9.516, 23.833], [6.848, 4.253, 23.399], [5.543, 8.171, 18.996], [7.219, 10.334, 15.623], [6.553, 1.658, 19.287], [5.735, 7.034, 17.239], [8.67, 8.041, 17.498], [8.096, 4.251, 21.814], [8.14, 9.499, 23.778], [5.375, 4.258, 22.009], [1.598, 7.764, 23.404], [0.126, 0.761, 22.015], [8.848, 7.803, 19.45], [2.846, 7.77, 21.817], [4.115, 2.449, 20.222], [8.776, 0.413, 17.743], [8.096, 0.75, 21.819], [5.375, 7.762, 22.011], [0.997, 0.624, 18.046], [4.803, 0.815, 19.152], [0.123, 7.763, 22.017], [4.26, 2.509, 22.298], [6.846, 7.754, 23.402], [7.238, 9.252, 19.585], [10.31, 4.253, 14.671], [1.596, 0.763, 23.407], [8.145, 5.998, 23.772], [9.511, 2.508, 22.301], [9.574, 2.288, 20.154], [5.699, 2.507, 23.826], [2.892, 9.515, 23.777], [1.917, 9.505, 20.039], [9.708, 9.763, 20.185], [3.318, 4.278, 19.662], [7.217, 4.768, 19.765], [1.046, 0.691, 19.995], [9.895, 0.006, 15.509], [5.367, 9.736, 17.728], [8.158, 0.608, 19.602], [2.847, 4.262, 21.813], [2.897, 6.014, 23.767], [2.894, 2.517, 23.775], [9.513, 6.008, 22.3], [1.334, 0.266, 13.358], [0.245, 3.83, 17.406], [9.332, 5.809, 20.188], [9.509, 9.51, 22.304], [6.845, 0.754, 23.404], [6.985, 6.691, 19.57], [5.703, 6.007, 23.823], [4.264, 6.01, 22.295], [3.154, 4.236, 17.669], [0.125, 4.258, 22.015], [0.343, 7.736, 18.859], [8.207, 5.646, 15.414], [1.601, 4.261, 23.402], [4.259, 9.511, 22.302], [5.698, 9.507, 23.83], [2.846, 0.768, 21.82], [1.997, 2.398, 17.228], [1.526, 5.445, 19.683], [5.455, 4.48, 18.933], [1.215, 7.497, 15.791], [0.27, 9.191, 17.098], [6.918, 2.94, 13.431], [6.075, 9.41, 12.287], [7.256, 7.998, 15.846], [8.987, 8.168, 14.666], [8.432, 4.237, 18.33], [5.114, 0.385, 15.858], [0.58, 2.624, 13.322], [9.937, 9.661, 13.468], [3.985, 1.451, 17.458], [3.975, 6.237, 20.158], [3.909, 0.876, 14.232], [3.845, 6.107, 15.48], [6.498, 4.934, 14.085], [10.219, 6.485, 14.642], [1.71, 1.974, 15.162]]}, "structure_after_r2SCAN": {"cell_angstrom": [10.5, 10.5, 29.0], "elements": "O O Si O O Si O O O O Si Si O Si O O Si Si Si O Si O O O Si Si O O O O Si Si O O O O Si O O O O O Si O Si Si O Si O O O O Si O O O O O O O O Si O Si Si Si O O Si O O O O O Hf O O O O O O Hf Hf Hf Hf O Hf Hf O O O O O O O Hf O Hf O O O O O O Hf O Hf Hf O O Hf O Hf O O O O O Hf Hf Hf O O Hf O O O Hf O O O Hf Hf O O Hf O O O O Hf Hf O O Yb O O O Gd O O Yb O O Yb Gd Gd O O O O Gd Yb O", "tags": "10011100110111100111001010010100011010000001010000110001011001111111010121122121211112211111222221211221122211222122111111112222111221221211222211111111111111111111", "positions_angstrom": [[5.167, 8.871, 14.787], [4.109, 6.675, 7.296], [1.584, 4.051, 7.82], [9.113, 1.212, 12.93], [7.134, 4.972, 10.966], [8.73, 4.53, 10.81], [2.352, 7.379, 5.543], [8.678, 5.124, 7.437], [2.122, 3.37, 11.886], [8.776, 3.595, 9.506], [1.629, 8.667, 6.264], [5.511, 8.466, 13.226], [6.644, 7.335, 13.478], [2.026, 8.596, 9.426], [6.525, 4.262, 15.928], [1.655, 8.47, 7.89], [7.398, 9.168, 8.353], [0.56, 6.781, 11.288], [6.433, 10.477, 10.877], [-0.008, 7.42, 12.638], [3.836, 0.393, 6.122], [2.869, 3.189, 7.352], [2.126, 6.315, 11.637], [0.127, 3.354, 7.656], [3.568, 7.074, 11.37], [7.943, 5.652, 6.073], [7.91, 9.407, 5.253], [3.333, 7.774, 9.929], [6.96, 10.434, 7.433], [0.725, 8.006, 10.218], [5.672, 6.67, 7.716], [6.789, 10.482, 5.812], [5.194, 10.15, 5.572], [2.424, 10.123, 9.675], [5.048, 0.17, 10.065], [5.534, 3.272, 6.478], [8.741, 0.705, 15.918], [0.074, 8.82, 5.776], [6.182, 8.06, 8.412], [6.534, 6.389, 6.385], [7.602, 4.289, 5.2], [2.514, 9.981, 5.87], [3.943, 3.288, 6.122], [3.086, 1.977, 9.846], [9.007, 8.393, 5.979], [2.576, 0.461, 14.334], [3.984, 0.674, 7.727], [2.973, 6.073, 6.29], [8.116, 2.613, 7.103], [3.692, 1.853, 5.368], [9.013, 3.445, 11.962], [1.948, 4.283, 9.406], [9.042, 3.619, 7.951], [3.614, 4.779, 5.468], [7.008, 1.477, 5.167], [4.02, 8.014, 12.623], [8.846, 6.849, 5.426], [9.916, 5.664, 10.821], [4.49, 3.938, 10.442], [8.65, 8.45, 7.577], [5.913, 5.393, 8.684], [3.674, 0.61, 9.326], [7.106, 1.392, 11.278], [7.93, 2.208, 12.446], [2.885, 3.431, 10.487], [5.623, 5.074, 10.267], [8.405, 2.266, 15.728], [4.947, 6.24, 11.176], [7.038, 2.917, 5.937], [7.525, 9.698, 9.884], [1.665, 5.462, 7.042], [2.522, 9.683, 15.41], [0.656, 6.069, 23.557], [1.788, 2.838, 19.254], [10.657, 4.186, 19.084], [8.296, 7.81, 21.548], [5.576, 0.814, 21.743], [3.439, 7.802, 17.748], [8.341, 2.558, 23.502], [4.717, 9.582, 19.91], [0.651, 2.569, 23.562], [3.502, 7.792, 15.762], [2.377, 7.562, 19.445], [8.925, 4.076, 16.134], [5.176, 5.219, 16.9], [0.649, 9.571, 23.563], [7.049, 4.309, 23.13], [5.825, 8.296, 18.776], [7.513, 10.292, 15.316], [6.731, 1.67, 18.98], [5.96, 7.098, 17.063], [8.773, 8.027, 17.392], [8.296, 4.307, 21.544], [8.341, 9.555, 23.508], [5.576, 4.314, 21.74], [1.798, 7.82, 23.134], [0.326, 0.817, 21.746], [9.08, 7.866, 19.278], [3.046, 7.826, 21.547], [4.299, 2.499, 19.954], [8.955, 0.39, 17.497], [8.296, 0.806, 21.55], [5.576, 7.818, 21.742], [1.199, 0.646, 17.753], [4.964, 0.88, 18.874], [0.324, 7.819, 21.747], [4.46, 2.565, 22.029], [7.047, 7.81, 23.133], [7.471, 9.334, 19.407], [10.323, 4.223, 14.57], [1.796, 0.819, 23.137], [8.346, 6.054, 23.503], [9.712, 2.564, 22.031], [9.753, 2.344, 19.894], [5.9, 2.563, 23.557], [3.092, 9.571, 23.507], [2.126, 9.552, 19.757], [9.92, 9.838, 19.936], [3.472, 4.32, 19.405], [7.405, 4.876, 19.613], [1.204, 0.702, 19.683], [10.153, 0.299, 15.239], [5.64, 9.827, 17.496], [8.346, 0.676, 19.347], [3.047, 4.317, 21.544], [3.097, 6.069, 23.498], [3.094, 2.572, 23.506], [9.714, 6.063, 22.031], [1.471, 0.213, 13.131], [0.29, 3.83, 17.154], [9.535, 5.871, 19.948], [9.71, 9.566, 22.034], [7.045, 0.809, 23.134], [7.175, 6.773, 19.39], [5.903, 6.063, 23.554], [4.464, 6.066, 22.025], [3.419, 4.283, 17.395], [0.326, 4.314, 21.746], [0.553, 7.795, 18.613], [8.364, 5.851, 15.162], [1.801, 4.317, 23.132], [4.459, 9.567, 22.032], [5.899, 9.562, 23.56], [3.047, 0.823, 21.55], [2.152, 2.457, 16.985], [1.709, 5.488, 19.368], [5.666, 4.532, 18.774], [1.626, 7.211, 15.612], [0.449, 9.125, 16.717], [6.908, 3.031, 13.343], [6.168, 9.577, 12.212], [7.556, 7.977, 15.68], [9.586, 8.31, 14.93], [8.561, 4.32, 18.158], [5.389, 0.421, 15.636], [0.615, 2.587, 13.305], [10.029, 9.709, 13.302], [4.168, 1.49, 17.163], [4.134, 6.255, 19.918], [4.118, 0.717, 13.992], [4.43, 6.054, 15.15], [6.434, 5.115, 13.928], [10.476, 6.42, 14.535], [2.005, 1.904, 14.945]]}, "run_times": ["melt and quench of 2 cells with the learned potential PET-MAD, 64 runs (164 atoms): 2,868 to 4,470 s each on 4 vCPUs (AMD EPYC, Intel Xeon).", "r²SCAN relaxation in VASP, 128 runs (164 atoms): 917 to 5,126 s each on 16 vCPUs (AMD EPYC, Intel Xeon).", "HSE06 single point in VASP, 4 runs (164 atoms): 1,371 to 2,022 s each on 16 vCPUs (AMD EPYC, Intel Xeon)."]}